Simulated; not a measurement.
{"formula": "TlGdSe2", "space_group": "R-3m", "property": "Bader charges", "method": {"name": "r²SCAN+rVV10, with Bader's analysis of the density", "program": "our DFT code", "known_error": "In our tests on over 100 crystals, our DFT code's and VASP's mean charges of an element differed by 0.01 e in the median, and by about 0.3 e at most, in perchlorates, where our DFT code's match a calculation with all the electrons."}, "notes": ["A Bader charge is not an oxidation state: in a salt it's usually smaller, and in an alloy it also counts how the atoms share the space.", "Our own script averages the atoms' charges, and gives any maximum of the density on a bond between two like atoms of a non-metal or metalloid to those atoms.", "The values leave out spin–orbit coupling.", "The remaining notes are on the crystal's structure and ground state.", "The gap in r²SCAN+rVV10 is typically 20 to 30% too narrow, by our tests.", "r²SCAN+rVV10 can choose the wrong magnetic order, or give one to a crystal that really has none."], "caution": "The crystal's structure or ground state is in some doubt; see the notes after the results.", "values": {"mean_charges_e": {"Tl": 0.57, "Gd": 1.85, "Se": -1.21}, "mean_basin_volumes_Å3": {"Tl": 30.7, "Gd": 17.6, "Se": 34.0}}, "structure": {"cell": {"a": 4.182, "c": 23.038}, "sites": [["Tl", "3a", 0, 0, 0], ["Gd", "3b", 0, 0, 0.5], ["Se", "6c", 0, 0, 0.236]], "relaxed_in": "r²SCAN+rVV10", "starting_structure": "a calculated one from the Materials Project"}, "ground_state": {"method": "r²SCAN+rVV10", "program": "our DFT code", "energy_above_hull_meV_per_atom": 0, "magnetic_order": "antiferromagnetic"}, "notes_on_the_results": {"notes": ["The remaining notes are on the crystal's structure and ground state.", "In rougher runs, whose k-points may differ, another magnetic order has nearly the lowest one's energy, and a gap in r²SCAN+rVV10 that is about 0.5 eV wider."]}, "run_times": {"this_property": ["Our DFT code, r²SCAN+rVV10 single point with Bader charges (8 atoms, 196 k-points, spin-polarised): 26 s on 16 vCPUs (AMD EPYC)."]}}